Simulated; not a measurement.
{"formula": "Sm3NiAlS7", "space_group": "P6_3", "property": "Bader charges", "method": {"name": "r²SCAN, with Bader's analysis of the density", "program": "our DFT code", "known_error": "In our tests on ten compounds of lanthanides with 4f in the core, our DFT code's charge on the lanthanide was 0.03 to 0.08 e higher than VASP's, and no other element's differed by more."}, "notes": ["Sites are numbered by element in the order of the structure's list, and are given only where an element's atoms differ by 0.05 e or more.", "A Bader charge is not an oxidation state: in a salt it's usually smaller, and in an alloy it also counts how the atoms share the space.", "Our own script averages the atoms' charges, and gives any maximum of the density on a bond between two like atoms of a non-metal or metalloid to those atoms.", "The remaining notes are on the crystal's structure and ground state.", "Sm is calculated as trivalent, with its 4f electrons held in the core, so their moment and levels are left out. Its PAW file is pslibrary's, regenerated with an added f projector that was set by agreement with VASP.", "Sm's empty 4f level may really lie below the conduction band, and narrow the gap.", "r²SCAN can choose the wrong magnetic order, or give one to a crystal that really has none."], "caution": "The crystal's structure or ground state is in some doubt; see the notes after the results.", "structure": {"cell": {"a": 9.74, "c": 6.185}, "sites": [["Sm", "6c", 0.1554, 0.3763, 0], ["Ni", "2a", 0, 0, 0.3268], ["Al", "2b", "1/3", "2/3", 0.4242], ["S", "2b", "1/3", "2/3", 0.784], ["S", "6c", 0.0976, 0.2287, 0.5879], ["S", "6c", 0.0922, 0.5691, 0.276]], "relaxed_in": "r²SCAN", "starting_structure": "a calculated one from the Materials Project"}, "values": {"mean_charges_e": {"Sm": 1.98, "Ni": 0.82, "Al": 2.36, "S": -1.3}, "charges_of_unlike_sites_e": {"S1": -1.42, "S2": -1.16, "S3": -1.41}, "mean_basin_volumes_Å3": {"Sm": 17.5, "Ni": 10.5, "Al": 4.9, "S": 26.6}}, "ground_state": {"method": "r²SCAN", "program": "our DFT code", "energy_above_hull_meV_per_atom": 0, "magnetic_order_without_4f_moments": "antiferromagnetic"}, "notes_on_the_results": {"notes": ["The remaining notes are on the crystal's structure and ground state.", "Without a U, the gap in r²SCAN of a compound with moments on an open d shell can be several times too narrow."]}, "run_times": {"this_property": ["Our DFT code, r²SCAN single point with Bader charges (24 atoms, 96 k-points, spin-polarised): 60 s on 16 vCPUs (AMD EPYC)."]}}